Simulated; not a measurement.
{"formula": "K2AgVSe4", "space_group": "Fddd", "property": "band gap under pressure", "method": {"name": "r²SCAN+rVV10, from cells of slightly less and more volume with the shape and atoms relaxed, at 0 K", "program": "dft", "known_error": "In our tests of r²SCAN on nine mostly stiff crystals without moments, the gap's dE/d ln V was on average 1.0 eV from the measured one and its dE/dP 7 meV per GPa, though a soft crystal's error per GPa can be many times that."}, "notes": ["The remaining notes are on the crystal's structure and ground state.", "r²SCAN+rVV10 puts Cu's and Ag's filled d levels too high, so such a compound's gap is typically 0.6 to 1.1 eV too narrow, and can close."], "caution": "Some of these results are doubtful; see the notes after them.", "values": {"gap_slope_with_pressure_meV_per_GPa": -3.2, "gap_slope_with_log_volume_eV": 0.07, "least_direct_gap_slope_with_log_volume_eV": 0.27, "hydrostatic_bulk_modulus_GPa": 21.2}, "structure": {"origin_choice": 2, "cell": {"a": 5.949, "b": 13.206, "c": 22.789}, "sites": [["K", "16g", 0.125, 0.125, 0.4416], ["Ag", "8a", 0.125, 0.125, 0.125], ["V", "8b", 0.125, 0.125, 0.625], ["Se", "32h", 0.0833, 0.2708, 0.935]], "relaxed_in": "r²SCAN+rVV10", "starting_structure": "a measured one from the Crystallography Open Database"}, "ground_state": {"method": "r²SCAN+rVV10", "program": "dft", "energy_above_hull_meV_per_atom": 0, "band_gap_eV": 1.22, "magnetic_order": "none"}, "notes_on_the_results": {"notes": ["With 2% less and more volume (steps of 0.02 in ln V), and the shape and atoms relaxed, the pressure changes by +0.45 and −0.40 GPa, which is a bulk modulus of 21.2 GPa. Each 1% of volume changes a by 0.15%, b by 0.45% and c by 0.40%.", "The r²SCAN+rVV10 gap changes by −1 meV when squeezed and by +2 meV when stretched, so dE/d ln V is 0.07 eV and dE/dP is −3.2 meV per GPa.", "The least direct gap changes by −5 meV when squeezed and by +6 meV when stretched, so its dE/d ln V is 0.27 eV and its dE/dP is −12.7 meV per GPa.", "Its elastic constants didn't settle whether the structure is mechanically stable, and these results are for it with its symmetry kept.", "A slope of under 1 eV in the volume is within the method's error, so even its sign is unsure."]}, "run_times": {"this_property": ["r²SCAN+rVV10 relaxation in a fixed cell, 6 runs (16 atoms, 120 k-points): from 16 s (1 step) to 32 s (4 steps) on 16 vCPUs (AMD EPYC), summing to 2.6 min.", "r²SCAN+rVV10 single point with band energies, 3 runs (16 atoms, 20 k-points, bands at 24 k-points): 9 to 12 s each on 16 vCPUs (AMD EPYC), summing to 32 s.", "Together these used 51 vCPU-minutes."]}}